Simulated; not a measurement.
{"formula": "AgPdCl4", "space_group": "P-1", "property": "magnetic ground state among collinear orders", "method": {"name": "r²SCAN+rVV10", "program": "dft", "known_error": "On insulators without a U in our tests, it told rightly whether a magnet has a net moment or is an antiferromagnet in 124 of 135, missed measured ordered moments by 0.4 μB on average, and gave an order to 9 of 22 that really have none. Its competing phases and elements may have used any of our builds. Put on one zero, their energies agreed within 0.13 meV per atom in nine of ten, but about one magnetic run in fifty ended in another state."}, "notes": ["The moments are spins alone, and a site's is that within a sphere whose radius is about 0.4 of its atom's shortest bond.", "A label such as Cl1 counts that element's sites, in the structure's order.", "Without a U, the gap in r²SCAN+rVV10 of a compound with moments on an open d shell can be several times too narrow."], "caution": "Some of these results are doubtful; see the notes after them.", "values": {"magnetic_order": "antiferromagnetic", "kind_of_order_is_decided_in_this_method": true, "net_moment_μB_per_formula_unit": 0.0, "site_moments_μB": {"Ag": [0.31, -0.31], "Cl1": [0.1, -0.1], "Cl2": [0.11, -0.11], "Cl3": [0.1, -0.1], "Cl4": [0.1, -0.1]}, "list_of_orders": [{"order": "the ground state's order (spins opposed in all of the Ag–Ag pairs at 3.87 Å, all at 5.39 Å, none at 6.48 Å and all at 6.51 Å)", "energy_meV_per_magnetic_atom": -29}, {"order": "spins opposed in none of the Ag–Ag pairs at 3.87 Å, all at 5.39 Å, all at 6.48 Å and all at 6.51 Å", "energy_meV_per_magnetic_atom": -26}, {"order": "spins opposed in all of the Ag–Ag pairs at 3.87 Å, none at 5.39 Å, all at 6.48 Å and none at 6.51 Å", "energy_meV_per_magnetic_atom": -3.0}, {"order": "spins opposed in all of the Ag–Ag pairs at 3.87 Å, all at 5.39 Å, all at 6.48 Å and all at 6.51 Å", "energy_meV_per_magnetic_atom": -0.8}, {"order": "parallel spins", "energy_meV_per_magnetic_atom": 0}]}, "structure": {"cell": {"a": 3.873, "b": 7.83, "c": 9.462, "alpha": 79.92, "beta": 83.92, "gamma": 79.96}, "sites": [["Ag", "2i", 0.0877, 0.2661, 0.2457], ["Pd", "1a", 0, 0, 0], ["Pd", "1h", 0.5, 0.5, 0.5], ["Cl", "2i", 0.2611, 0.7193, 0.9648], ["Cl", "2i", 0.1941, 0.4369, 0.7198], ["Cl", "2i", 0.2072, 0.9508, 0.2251], ["Cl", "2i", 0.4448, 0.2261, 0.4541]], "relaxed_in": "r²SCAN+rVV10", "starting_structure": "a calculated one from the Alexandria database"}, "ground_state": {"method": "r²SCAN+rVV10", "program": "dft", "energy_above_hull_meV_per_atom": 50}, "notes_on_the_results": {"notes": ["By their coarse meshes of k-points, the list's energies can be several meV off.", "The crystal's relaxation moved far from the starting structure.", "Spins are opposed in all of the Ag–Ag pairs at 3.87 Å and in all at 5.42 Å. The spins form (101) layers 1.2 to 2.4 Å apart, two up and two down.", "This is the lowest state found from 16 collinear starts. The list's distances and energies, per Ag, are from rougher runs with fewer k-points, on the structure relaxed from parallel spins. With the two compared states relaxed and with the full k-points, this state lies 30 meV per Ag below parallel spins. The list leaves out the state without moments, which lies at +23."]}}